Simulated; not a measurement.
{"formula": "Ca3In2As4", "space_group": "Pnnm", "property": "point defect", "of": {"defect": "As vacancy", "site": ["As", "4g", 0.2576, 0.5708, 0]}, "method": {"name": "r²SCAN+rVV10 supercell at one k-point, searched from several starting structures in PBEsol, corrected for its size, and set against HSE06's band edges", "program": "VASP 6.6.1, with our DFT code for the band edges and the permittivity, and pydefect 0.10.1 for the correction", "known_error": "Seven anion vacancies' levels were 0.6 eV from measured ones on average; formation energies were 0.5 eV off for Schottky and Frenkel pairs, nearly all in halides, and a like calculation of neutral oxygen vacancies was 0.8 eV off."}, "notes": ["Charges from +3 to −1 were calculated, in a supercell of 72 atoms whose images lie 10.9 Å apart. There, at one mean-value k-point, away from Γ, VASP relaxed eleven defect structures with PBEsol, and then, with r²SCAN+rVV10, the best at each charge that the defect held. A relaxation stops, often at its first step in the second functional, once it is predicted to gain under 4 meV more in the first or 8 meV in the second, and that gain is counted. One that runs out of steps may have up to 50 meV left. The size correction (after Kumagai and Oba) uses a static permittivity of 16 to 24 by axis. Of two sites it is on the one that is lowest at a charge of +3, by 0.38 eV in PBEsol. Its other charges were started only there, and on another site its levels may differ."], "caution": "Some of these results are doubtful; see the notes after them.", "structure": {"cell": {"a": 6.606, "b": 16.095, "c": 4.314}, "sites": [["Ca", "2a", 0, 0, 0], ["Ca", "4g", 0.2779, 0.1954, 0], ["In", "4g", 0.14, 0.4117, 0], ["As", "4g", 0.2289, 0.827, 0], ["As", "4g", 0.2576, 0.5708, 0]], "relaxed_in": "r²SCAN+rVV10", "starting_structure": "a calculated one from the Materials Project"}, "values": {"host_band_gap_eV": 0.88, "stable_charges": [1, 0, -1], "transition_levels": [{"charges": "+1/0", "above_valence_band_eV": 0.37, "below_conduction_band_eV": 0.5}, {"charges": "0/-1", "above_valence_band_eV": 0.55, "below_conduction_band_eV": 0.33}], "formation_energy_with_fermi_level_at_valence_band_top_eV": {"+1": 1.04, "0": 1.41, "-1": 1.96}, "formation_energy_with_fermi_level_in_mid_gap_eV": 1.41, "growth_for_these_energies": {"favours_the_defect": "most", "chemical_potentials_from_elements_at_0_K_eV": {"As": -0.86}, "in_equilibrium_with": ["solid CaIn₂As₂ (structure by analogy)", "solid Ca₃InAs₃ (structure by analogy)"]}, "opposite_growth": {"chemical_potentials_from_elements_at_0_K_eV": {"As": -0.05}, "in_equilibrium_with": ["solid CaAs₃ from the Materials Project", "solid InAs from the Materials Project"], "adds_to_formation_energy_eV": 0.81}, "unpaired_electrons": {"+1": 0, "0": 1, "-1": 0}, "capture_of_a_carrier": {"charge_before": 1, "captures": "electron", "zero_phonon_line_eV": 0.5, "relaxation_energy_eV": 0.34, "mean_phonon_energy_meV": 17, "huang_rhys_factor": 20.3, "classical_barrier_to_nonradiative_capture_eV": 0.02, "emission_peak_if_radiative_eV": null, "emission_width_at_300_K_eV": null}}, "ground_state": {"method": "r²SCAN+rVV10", "program": "our DFT code", "energy_above_hull_meV_per_atom": 0, "magnetic_order": "none"}, "notes_on_the_results": {"notes": ["Aligned by the mean electrostatic potential, HSE06's valence-band top lies 0.13 eV below r²SCAN+rVV10's, and its conduction-band bottom 0.10 eV above r²SCAN+rVV10's, whose gap is 0.65 eV with the supercell's settings. Unless it is said below, a deep level stays put while those edges move, so its depth changes by that edge's shift.", "At a charge of +1, its 2 nearest In (at first 2.64 to 2.68 Å away) move by 0.1 to 0.3 Å inwards, and its 4 nearest Ca (at first 2.92 to 2.95 Å away) move about 0.05 Å outwards. At a charge of 0, with one unpaired electron and 41% of the atoms' spin on two In, its 2 nearest In (at first 2.64 to 2.68 Å away) move by 0.2 to 0.5 Å inwards, and its 4 nearest Ca (at first 2.92 to 2.95 Å away) move about 0.05 Å outwards. At a charge of −1, its 2 nearest In (at first 2.64 to 2.68 Å away) move by 0.3 to 0.5 Å inwards, and its 4 nearest Ca (at first 2.92 to 2.95 Å away) move about 0.05 Å outwards.", "At a charge of +1 the defect can capture an electron from the conduction-band bottom, which frees 0.50 eV. The atoms then move, by 3.9 amu^½ Å in mass-weighted distance, and give 0.34 eV to phonons, so the emission peaks at 0.16 eV. Of that relaxation, 0.06 eV is the correction for the cell's size, mostly for the ions' polarisation beyond it. The motion and its forces are only those within the cell. By the forces that set off that motion, the phonons' mean energy is 17 meV, and so the Huang–Rhys factor is 20. That makes the band 0.18 eV wide at half its height in the cold, and 0.32 eV at 300 K. The two states' parabolas cross 0.02 eV up, which is the classical barrier to capture without light. Any error in HSE06's gap passes into these energies. Stiff modes rule the phonons' mean energy, so the Huang–Rhys factor is a lower bound. By these energies so much of what the capture frees goes to phonons that it would hardly give light, so its peak and width are only for information. In our tests in GaN, this method's emission peaks were 0.15 to 0.9 eV too low.", "Not every starting structure settled in the search for a distortion that traps an electron at a charge of +1, so a lower state at a charge of 0 may have been missed.", "The charge 0 is stable by only 0.09 eV, which is within this method's error, so it may not be stable at all.", "The remaining notes are on the crystal's structure and ground state.", "Learned potentials relaxed some other structures of this formula and put them higher, and DFT didn't calculate them, so one may still be lower.", "At its size, the gap in r²SCAN+rVV10 is typically 20 to 40% too narrow, by our tests, and can be under half the real one."]}, "run_times": {"this_property": ["Our DFT code, r²SCAN single point, 2 runs (18 atoms): 15 s (24 k-points) and 22 s (84 k-points) on 4 vCPUs (AMD EPYC).", "Our DFT code, r²SCAN single point with band energies (18 atoms, 48 k-points, bands at 90 k-points): 24 s on 16 vCPUs (AMD EPYC).", "Our DFT code, r²SCAN single point with band energies (18 atoms, 48 k-points, bands at 4 k-points): 20 s on 4 vCPUs (AMD EPYC).", "Our DFT code, HSE06 single point with band energies (18 atoms, 32 k-points, bands at 1 k-point): 1.9 min on 32 vCPUs (Intel Xeon).", "Our DFT code, r²SCAN single point with band energies (18 atoms, 64 k-points, bands at 4 k-points): 21 s on 4 vCPUs (AMD EPYC).", "Our DFT code, r²SCAN DFPT Γ-point phonons, permittivity and Born charges with their ground state (18 atoms, 84 k-points, further k-points of its own for the field's response): 8.8 min on 16 vCPUs (Intel Xeon).", "pydefect, finite-size charge corrections, 11 runs: 1 to 2 s each on 4 vCPUs (AMD EPYC), summing to 17 s.", "Its runs, timed or not, include those on the perfect crystal, and any on an element, but not those behind its hull of competing phases."]}}